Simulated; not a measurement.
{"material": "amorphous SiO₂/largely crystalline HfO₂ with an oxide layer of 75% La and 25% Tl", "family": "dipole layers between amorphous silica and largely crystalline hafnia", "design": {"dopant": "Tl", "codopant": "La", "share": 75}, "added_cations_1e14_per_cm2": {"La": 5.44, "Tl": 1.81}, "method": "Learned potentials made this structure. NEP89 quenched the two films, and PET-MAD relaxed them, and then, with every mass set to 25 u, melted the middle of the stack at 5000 K, held it at 3200 K for 4.5 ps, cooled it to 1400 K in 9 ps and then to 100 K, and relaxed it. r²SCAN at 500 eV (PAW, Γ point, dipole correction) then relaxed it for up to 12 steps, towards 0.12 eV/Å. Atoms tagged 0 stayed where the potentials put them, and those tagged 2 moved as one body. The undoped stacks' and crystalline oxides' values were calculated beforehand in the DFT code, with the same PAW files. A threshold shift is the vacuum step of a blank, which is the same stack with a layer of HfO₂, less this stack's.", "check_against_measurements": "This method missed its check: for six elements, differences between mean shifts were 0.32 V off, where 0.25 was allowed and predicting no change gives 0.44. That supports a large change's direction, and not its size. The other quantities are unchecked. No measured shift was compared for Tl.", "limits": "There is no silicon channel, gate metal or fixed charge, and the layer was put at the interface by hand. The potentials have no explicit long-range electrostatics. PET-MAD's energies favour large dipoles more than r²SCAN's do, so it probably exaggerates differences between layers. The slab's free faces can set its gap. The melt's height is fixed by an assumed volume for each oxide, which the added thickness mostly repeats.", "note": "This is one small glass. Its step scatters from glass to glass by 0.6 to 1.2 V, depending on the layer, so only the mean of many is a prediction. A state's shares are as the DFT code divides it among the atoms, and another division would give other shares.", "zero_of_the_shifts": "The blank only adds HfO₂ to HfO₂, which should shift nothing, yet its vacuum step lies 0.26 ± 0.05 V from that of the stack with no layer, for an unknown cause. So the zero of these shifts is unsure by about that much, and those from the blank were mostly more negative than the measured ones.", "threshold_shift_of_all_cells_V": {"mean": -0.825, "standard_error": 0.069, "cells": 127, "mean_from_the_stack_with_no_layer": -0.556}, "r2SCAN": {"vacuum_step_hafnia_less_silica_eV": -1.138, "slab_gap_eV": 4.161, "highest_filled_state_shares": {"O": 0.91, "Si": 0.01, "Hf": 0.01, "La": 0.07, "Tl": 0.0}, "lowest_empty_state_shares": {"O": 0.38, "Si": 0.0, "Hf": 0.62, "La": 0.0, "Tl": 0.0}, "threshold_shift_V": -0.091, "largest_force_left_eV_per_angstrom": 0.383, "dopants": {"La": {"effective_coordination_number": 4.95, "oxygen_bond_angstrom": 2.415, "share_of_its_oxygens_on_Si": 0.41, "share_of_its_oxygens_on_Hf": 0.63}, "Tl": {"effective_coordination_number": 2.5, "oxygen_bond_angstrom": 2.51, "share_of_its_oxygens_on_Si": 1.0, "share_of_its_oxygens_on_Hf": 0.2}}, "Si_O_Si_bridges": 41, "oxygens_on_one_Si": 14, "O_O_bonds": 0}, "structure_from_the_learned_potentials": {"cell_angstrom": [10.5, 10.5, 30.0], "elements": "O Si O O Si Si O O O O O Si O Si O Si O O Si O O O O Si Si O Si O Si O Si O O O Si Si O O Si O O O Si O Si O Si Si Si O O O Si Si O O O Si O O O O O O O Si O O O O O O O O O Hf Hf O O O O O O O O Hf O O O O O O O Hf O O O O O O Hf Hf O O O O Hf O Hf Hf O O O Hf Hf O O O O Hf O O O Hf O Hf O O O Hf Hf Hf O Hf O Hf O Hf Hf Hf Hf O O Hf La La O O La La La O O Tl O O La O O Tl O O", "tags": "100000110010011000101101101111001010101110010001001100001110001000001010212211122222122112221212211112211111122111121221112122222222221111221111111111111111111111", "positions_angstrom": [[8.551, 9.353, 9.915], [5.124, 1.172, 6.515], [5.323, 3.706, 8.853], [8.865, 1.651, 6.218], [7.66, 2.62, 6.737], [10.136, 1.412, 7.188], [0.338, 4.595, 17.347], [4.027, 0.458, 10.622], [8.237, 4.099, 6.484], [4.528, 6.225, 8.859], [7.972, 7.856, 11.891], [8.641, 9.618, 8.345], [7.549, 8.554, 5.493], [5.301, 8.541, 17.754], [2.856, 3.4, 12.533], [0.167, 6.698, 8.879], [8.772, 8.165, 7.643], [3.753, 8.69, 9.32], [3.012, 10.078, 9.718], [9.89, 0.076, 8.066], [9.518, 3.589, 10.673], [8.381, 1.119, 20.217], [0.75, 8.021, 8.083], [9.224, 8.357, 11.0], [0.578, 0.048, 11.573], [2.434, 0.303, 8.378], [6.386, 8.311, 11.696], [10.152, 9.237, 11.987], [2.166, 3.993, 11.203], [3.38, 4.575, 10.314], [5.025, 7.752, 8.903], [9.002, 6.321, 5.674], [6.166, 1.838, 10.598], [10.246, 2.674, 8.216], [9.99, 4.351, 12.082], [6.013, 2.256, 9.05], [0.971, 0.614, 13.013], [3.163, 4.462, 7.455], [10.46, 2.538, 9.877], [0.966, 5.021, 11.657], [5.744, 7.687, 13.016], [3.552, 1.296, 6.134], [1.809, 5.321, 7.153], [6.338, 8.585, 16.502], [9.44, 5.14, 6.703], [1.423, 5.681, 8.706], [2.34, 0.419, 6.769], [9.793, 3.412, 17.079], [8.935, 7.883, 6.034], [7.305, 10.165, 7.62], [1.762, 9.826, 10.713], [10.208, 2.343, 15.895], [4.047, 4.688, 8.847], [1.264, 8.144, 6.534], [5.156, 1.198, 8.153], [0.493, 4.634, 6.433], [6.043, 7.865, 10.163], [5.326, 0.771, 11.532], [10.255, 1.071, 10.592], [9.471, 5.82, 8.18], [0.996, 1.225, 6.363], [10.416, 8.448, 5.63], [3.14, 6.708, 14.934], [2.024, 6.709, 6.287], [6.22, 2.295, 6.025], [6.49, 9.203, 6.572], [7.465, 2.416, 8.341], [5.609, 8.139, 7.427], [10.114, 7.196, 10.306], [2.268, 9.375, 6.246], [1.513, 2.873, 10.212], [5.518, 10.246, 5.837], [4.379, 5.044, 24.457], [2.995, 5.354, 20.429], [6.863, 10.293, 22.689], [8.338, 3.293, 24.076], [9.549, 7.016, 20.248], [5.496, 8.509, 20.966], [0.337, 1.559, 20.91], [1.613, 3.29, 22.69], [4.381, 8.542, 24.454], [6.86, 3.294, 22.694], [9.586, 3.302, 22.489], [4.381, 1.543, 24.454], [3.546, 0.952, 19.032], [5.748, 5.044, 22.984], [4.339, 10.295, 22.497], [3.147, 8.556, 19.888], [8.687, 8.745, 19.656], [1.614, 6.79, 22.693], [1.939, 1.538, 24.504], [9.633, 1.545, 24.442], [7.736, 3.582, 19.494], [0.5, 5.04, 22.976], [5.729, 9.798, 18.743], [7.193, 8.544, 24.505], [1.938, 5.038, 24.506], [10.018, 2.386, 18.389], [2.081, 1.295, 16.507], [5.341, 1.625, 20.806], [9.388, 2.924, 20.369], [0.503, 8.539, 22.973], [4.335, 6.795, 22.498], [0.487, 7.076, 18.817], [10.492, 4.918, 20.474], [5.267, 3.469, 18.48], [3.643, 2.171, 17.414], [3.353, 3.79, 16.019], [4.467, 10.272, 20.318], [0.503, 1.539, 22.973], [7.194, 1.542, 24.504], [8.825, 0.112, 17.157], [5.351, 7.076, 18.548], [9.882, 10.237, 20.404], [1.493, 5.098, 18.96], [1.939, 8.541, 24.504], [2.668, 3.428, 18.895], [6.862, 6.793, 22.694], [1.616, 10.291, 22.688], [6.92, 4.917, 18.167], [8.229, 3.88, 16.926], [3.77, 8.771, 17.193], [9.632, 5.046, 24.45], [4.266, 3.533, 20.277], [9.634, 8.542, 24.445], [8.339, 6.791, 24.077], [4.334, 3.298, 22.499], [9.586, 6.794, 22.488], [7.192, 5.043, 24.507], [3.084, 3.289, 24.083], [8.34, 10.292, 24.074], [5.751, 1.542, 22.982], [9.589, 10.294, 22.488], [3.086, 10.289, 24.08], [0.853, 9.148, 16.543], [3.898, 5.658, 16.345], [0.317, 8.486, 20.978], [4.396, 6.884, 20.382], [3.085, 6.789, 24.083], [5.752, 8.544, 22.982], [0.276, 0.609, 17.195], [5.531, 5.097, 20.729], [8.214, 6.286, 18.798], [1.981, 8.437, 18.226], [8.707, 8.242, 17.175], [5.214, 10.138, 14.824], [5.93, 5.496, 16.39], [0.779, 10.127, 18.883], [7.471, 6.345, 14.112], [7.014, 1.38, 18.344], [1.701, 8.385, 14.422], [2.698, 6.366, 17.855], [8.832, 5.28, 12.636], [8.672, 1.764, 13.874], [10.377, 3.244, 13.214], [3.176, 9.855, 14.346], [1.767, 2.373, 14.327], [5.083, 1.382, 12.994], [5.228, 1.288, 16.545], [5.157, 3.82, 12.928], [6.222, 9.934, 11.788], [8.982, 7.436, 15.145]]}, "structure_after_r2SCAN": {"cell_angstrom": [10.5, 10.5, 30.0], "elements": "O Si O O Si Si O O O O O Si O Si O Si O O Si O O O O Si Si O Si O Si O Si O O O Si Si O O Si O O O Si O Si O Si Si Si O O O Si Si O O O Si O O O O O O O Si O O O O O O O O O Hf Hf O O O O O O O O Hf O O O O O O O Hf O O O O O O Hf Hf O O O O Hf O Hf Hf O O O Hf Hf O O O O Hf O O O Hf O Hf O O O Hf Hf Hf O Hf O Hf O Hf Hf Hf Hf O O Hf La La O O La La La O O Tl O O La O O Tl O O", "tags": "100000110010011000101101101111001010101110010001001100001110001000001010212211122222122112221212211112211111122111121221112122222222221111221111111111111111111111", "positions_angstrom": [[8.546, 9.372, 9.915], [5.124, 1.172, 6.515], [5.323, 3.706, 8.853], [8.865, 1.651, 6.218], [7.66, 2.62, 6.737], [10.136, 1.412, 7.188], [0.74, 3.867, 16.674], [3.962, 0.489, 10.558], [8.237, 4.099, 6.484], [4.528, 6.225, 8.859], [7.983, 7.931, 11.904], [8.641, 9.618, 8.345], [7.549, 8.554, 5.493], [5.654, 7.811, 17.172], [2.899, 3.399, 12.452], [0.167, 6.698, 8.879], [8.772, 8.165, 7.643], [3.753, 8.69, 9.32], [2.985, 10.054, 9.696], [9.89, 0.076, 8.066], [9.53, 3.529, 10.644], [8.668, 0.43, 19.672], [0.75, 8.021, 8.083], [9.241, 8.398, 11.002], [0.65, 0.042, 11.545], [2.434, 0.303, 8.378], [6.397, 8.284, 11.622], [10.178, 9.265, 11.989], [2.17, 3.998, 11.168], [3.351, 4.628, 10.288], [5.025, 7.752, 8.903], [9.002, 6.321, 5.674], [6.123, 1.816, 10.608], [10.246, 2.674, 8.216], [9.94, 4.346, 12.02], [6.013, 2.256, 9.05], [1.067, 0.775, 12.87], [3.163, 4.462, 7.455], [10.485, 2.498, 9.856], [0.962, 5.03, 11.669], [5.707, 7.587, 12.884], [3.552, 1.296, 6.134], [1.809, 5.321, 7.153], [6.712, 7.779, 15.942], [9.44, 5.14, 6.703], [1.423, 5.681, 8.706], [2.34, 0.419, 6.769], [10.055, 2.758, 16.627], [8.935, 7.883, 6.034], [7.305, 10.165, 7.62], [1.734, 9.739, 10.645], [10.356, 1.614, 15.489], [4.047, 4.688, 8.847], [1.264, 8.144, 6.534], [5.156, 1.198, 8.153], [0.493, 4.634, 6.433], [6.11, 7.832, 10.096], [5.236, 0.738, 11.502], [10.29, 1.024, 10.527], [9.471, 5.82, 8.18], [0.996, 1.225, 6.363], [10.416, 8.448, 5.63], [3.215, 5.804, 14.527], [2.024, 6.709, 6.287], [6.22, 2.295, 6.025], [6.49, 9.203, 6.572], [7.465, 2.416, 8.341], [5.609, 8.139, 7.427], [10.126, 7.223, 10.31], [2.268, 9.375, 6.246], [1.522, 2.889, 10.175], [5.518, 10.246, 5.837], [4.665, 4.347, 23.902], [3.247, 4.644, 19.941], [7.15, 9.596, 22.135], [8.625, 2.596, 23.522], [9.856, 6.32, 19.744], [5.767, 7.78, 20.405], [0.622, 0.862, 20.376], [1.9, 2.593, 22.136], [4.668, 7.845, 23.899], [7.147, 2.597, 22.139], [9.872, 2.604, 21.934], [4.668, 0.846, 23.899], [3.804, 0.186, 18.471], [6.035, 4.347, 22.429], [4.625, 9.598, 21.942], [3.436, 7.888, 19.324], [8.971, 8.05, 19.191], [1.9, 6.093, 22.138], [2.225, 0.841, 23.949], [9.92, 0.848, 23.888], [7.998, 2.919, 19.008], [0.786, 4.343, 22.421], [6.042, 9.061, 18.168], [7.479, 7.847, 23.95], [2.224, 4.34, 23.951], [10.365, 1.82, 17.952], [2.424, 0.691, 15.893], [5.618, 0.924, 20.245], [9.638, 2.217, 19.852], [0.79, 7.842, 22.419], [4.621, 6.098, 21.944], [0.736, 6.399, 18.237], [10.799, 4.253, 19.951], [5.542, 2.789, 17.961], [3.952, 1.492, 16.93], [3.725, 3.232, 15.715], [4.776, 9.56, 19.749], [0.79, 0.842, 22.418], [7.48, 0.845, 23.949], [9.171, -0.547, 16.773], [5.622, 6.331, 17.97], [10.189, 9.561, 19.843], [1.783, 4.358, 18.464], [2.225, 7.844, 23.95], [2.933, 2.69, 18.449], [7.149, 6.096, 22.14], [1.902, 9.593, 22.133], [7.191, 4.272, 17.719], [8.512, 3.249, 16.491], [4.116, 8.008, 16.579], [9.918, 4.348, 23.895], [4.556, 2.84, 19.763], [9.92, 7.844, 23.89], [8.626, 6.094, 23.523], [4.62, 2.601, 21.944], [9.873, 6.097, 21.934], [7.478, 4.346, 23.952], [3.37, 2.592, 23.528], [8.626, 9.594, 23.52], [6.037, 0.845, 22.428], [9.876, 9.596, 21.934], [3.372, 9.592, 23.525], [1.118, 8.448, 16.047], [4.239, 5.105, 15.976], [0.638, 7.8, 20.42], [4.624, 6.195, 19.825], [3.372, 6.092, 23.528], [6.038, 7.846, 22.427], [0.628, -0.105, 16.597], [5.808, 4.429, 20.158], [8.508, 5.614, 18.32], [2.246, 7.737, 17.688], [9.097, 7.615, 16.78], [4.628, 9.428, 14.378], [6.28, 4.869, 15.844], [1.1, 9.472, 18.331], [7.493, 6.215, 13.96], [7.295, 0.713, 17.764], [1.371, 7.136, 13.845], [3.008, 5.702, 17.492], [8.757, 5.338, 12.331], [8.813, 1.388, 13.459], [10.255, 3.366, 13.259], [2.766, 8.714, 13.606], [1.787, 2.503, 14.251], [4.853, 1.194, 12.985], [5.471, 0.554, 16.101], [5.245, 3.603, 12.871], [6.11, 9.879, 11.72], [9.528, 6.899, 14.703]]}, "run_times": ["melt and quench of 2 cells with the learned potential PET-MAD, 64 runs (162 atoms): 4,202 to 8,250 s each on 4 vCPUs (AMD EPYC).", "r²SCAN relaxation, 127 runs (162 atoms): 141 to 1,299 s each on 16 vCPUs (AMD EPYC, Intel Xeon).", "HSE06 single point, 4 runs (162 atoms): 503 to 770 s each on 16 vCPUs (AMD EPYC, Intel Xeon)."]}